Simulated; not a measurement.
{"formula": "Mg2Mn2Ta2O9", "space_group": "P-3c1", "property": "refractive index and optical absorption", "method": {"name": "r²SCAN+U by independent particles, moved to HSE06's gap, without excitons, local fields, phonons or spin–orbit coupling", "program": "dft", "known_error": "We have no test on magnets, and in our tests on 54 other crystals with direct gaps over 1.2 eV, it missed the refractive index measured below the gap by 3% on average."}, "notes": ["In a magnet one shift for all transitions is crude, and those within an ion's own shell, which colour many such crystals, are missing.", "The onsets share the error of HSE06's gap. In our tests on 44 magnetic insulators of 3d metals, HSE06 missed the measured gap, mostly an edge of absorption, by 0.7 eV on average, and was usually too wide.", "The remaining notes are on the crystal's structure and ground state.", "In our tests on oxides of divalent Mn or Ni, the gap in r²SCAN with a U was mostly too narrow, by up to 1.8 eV.", "r²SCAN+U can choose the wrong magnetic order, or give one to a crystal that really has none."], "structure": {"cell": {"a": 5.226, "c": 14.313}, "sites": [["Mg", "4d", "1/3", "2/3", 0.1907], ["Mn", "4d", "1/3", "2/3", 0.4794], ["Ta", "4c", 0, 0, 0.1456], ["O", "6f", 0.288, 0, 0.25], ["O", "12g", 0.0359, 0.3442, 0.5882]], "relaxed_in": "r²SCAN+U (U = 1.7 eV on Mn)", "starting_structure": "a calculated one from the Materials Project"}, "values": {"refractive_index_at_long_wavelengths": 2.0, "electronic_permittivity": 3.99, "refractive_index_at_589_nm": 2.04, "refractive_index_at_589_nm_by_polarisation": {"across c": 2.06, "along c": 2.0}, "birefringence_at_long_wavelengths": 0.055, "birefringence_at_589_nm": 0.06, "abbe_number": 32, "onset_of_direct_absorption_at_1_per_μm_eV": 4.63, "onset_above_band_gap_eV": 0.32, "onset_of_direct_absorption_at_10_per_μm_eV": 4.75, "direct_absorption_at_589_nm_per_μm": 0, "efficiency_of_an_ideal_solar_cell_0.5_μm_thick_by_direct_absorption_percent": 0.0}, "ground_state": {"method": "r²SCAN+U", "program": "dft", "energy_above_hull_meV_per_atom": 0, "magnetic_order": "antiferromagnetic"}, "notes_on_the_results": {"notes": ["Every transition is moved up by 0.97 eV, which makes the least direct gap 4.56 eV, as in HSE06. The band gap in HSE06 is 4.31 eV, and without phonons nothing is absorbed between the two.", "The transition across r²SCAN+U's least direct gap, at Γ, is forbidden or nearly so: its Kane energy 2|p|²/m is under 0.01 eV. The first transition at that point whose mean Kane energy is 1 eV or more lies 0.87 eV higher.", "The polarisations' onsets lie close together: their spread, from where one reaches 1 per μm to where all do, is 0.04 eV.", "Up to 12 eV, the mean ε₂, smoothed by 0.1 eV, has peaks of 2.7 at 5.3 eV, 4.7 at 7.2 eV, 4.3 at 8.8 eV and 4.7 at 10.4 eV."]}, "run_times": {"this_property": ["HSE06 single point with band energies (30 atoms, 36 k-points, bands at 5 k-points, spin-polarised): 2.6 min on 16 vCPUs (AMD EPYC).", "r²SCAN+U single point with independent-particle optics (30 atoms, 144 k-points, 249 bands, k·p interpolation between the k-points, spin-polarised): 1.8 min on 16 vCPUs (AMD EPYC).", "r²SCAN+U single point with independent-particle optics (30 atoms, 144 k-points, 1 k-point for the optics, 88 empty bands, spin-polarised): 68 s on 16 vCPUs (AMD EPYC).", "Together these used 89 vCPU-minutes."]}}